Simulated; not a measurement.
{"formula": "MgSiAsP", "space_group": "Cc", "property": "self-trapping of a carrier as a small polaron", "of": {"carrier": "hole"}, "method": {"name": "r²SCAN supercell at one k-point, searched from several distortions in PBEsol, with the carrier's self-interaction avoided by taking its energy from an orbital of the distorted, neutral cell and its forces from a run with a twentieth of it", "program": "VASP 6.6.1, with our DFT code for the permittivities", "known_error": "In 34 cases in oxides and halides, of which only three were free holes, it agreed with measurement on whether a carrier traps itself."}, "notes": ["A starting distortion around a single atom was calculated for As and P, and for no other element.", "The remaining notes are on the crystal's structure and ground state.", "The gap in r²SCAN is typically 20 to 30% too narrow, by our tests."], "structure": {"cell": {"a": 8.232, "b": 8.232, "c": 6.594, "beta": 127.78}, "sites": [["Mg", "4a", 0, 0.1317, 0], ["Si", "4a", 0.0118, 0.3802, 0.4996], ["As", "4a", 0.1519, 0.1429, 0.7494], ["P", "4a", 0.1127, 0.3969, 0.2502]], "relaxed_in": "r²SCAN", "starting_structure": "a calculated one from the Open Quantum Materials Database"}, "values": {"trapping_energy_eV": 0.0}, "ground_state": {"method": "r²SCAN", "program": "our DFT code", "energy_above_hull_meV_per_atom": 2, "magnetic_order": "none"}, "notes_on_the_results": {"notes": ["The supercell has 48 atoms, and its images lie 10.5 Å apart. In that cell, at one mean-value k-point, away from Γ, VASP relaxed two starting distortions with PBEsol, in which none bound the hole, and then the likeliest of them with r²SCAN. In r²SCAN, at that k-point, the undistorted cell's highest filled orbital is 62% on As and 28% on P, counting only what lies within spheres about the atoms.", "No self-trapped hole was found. From the likeliest starting structure it spread too far to count as localised in both functionals, even when the forces that it exerts on the atoms were artificially increased. So the trapping energy is given as 0. A large polaron, wider than the cell, isn't ruled out."]}, "run_times": {"this_property": ["Our DFT code, r²SCAN single point (8 atoms, 60 k-points): 7 s on 4 vCPUs (AMD EPYC).", "Our DFT code, r²SCAN DFPT Γ-point phonons, permittivity and Born charges with their ground state (8 atoms, 80 k-points, further k-points of its own for the field's response): 46 s on 16 vCPUs (AMD EPYC).", "pydefect, finite-size charge corrections: 2 s on 4 vCPUs (AMD EPYC)."]}}